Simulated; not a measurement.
{"what": "The least recoil energy that knocks F off a surface, as in sputtering and in the ion step of plasma atomic layer etching", "surface": "a rearranged form of fluorinated β-Ga₂O₃(010), with terminal F and bridging F", "kick": "It's given to the F atom, along the outward normal.", "series": "Other records change the material, its ending, the modifier, its coverage, the kicked atoms or the angle.", "method": "Born–Oppenheimer molecular dynamics in plane-wave PAW DFT, with r²SCAN in VASP, a cutoff of 400 eV and no dipole correction. It has Γ alone, Gaussian smearing of 0.08 eV, whose free energy it follows, and the PAW files F, Ga_d and O.", "search": "The kicked atoms are given one common velocity, and the rest start still, at 0 K. Velocity Verlet moves them on VASP's forces, with no thermostat and a time step that keeps each move under about 0.1 Å. As bonds stretch, the electrons are solved again from spin-polarised starts, and a lower state is taken. A trial near the threshold then goes back to about where that state became the lower. The energy that it still gains is added to the outward motion of the kicked atoms and their ligands. A trial ends once the leading atom has turned back, or has come clear, with whatever it carries, by 2.5 Å more than the covalent radii's sum and at least 4 Å, or by 0.8 Å less once it's over the whole slab and pulled by under 0.2 eV/Å. One that does neither in 1.6 ps or 700 steps, or that nears the slab's next image, counts as not leaving. One that is clear counts as leaving if it has energy to spare. That is its kinetic energy along the normal, less the binding that remains and the numerical drift of the total energy, of which a hot molecule, or one with atoms that weren't kicked, is charged only its rise's share. The binding comes from the slab and the fragment calculated apart, each neutral and as it stands. Kicks are tried until one that takes it off and one that doesn't lie within 6%. That assumes that a stronger kick never does less, which can fail where the atom runs into others or can take them with it. Where that seemed likely, a weaker kick was tried too.", "limits": "This is one site and one direction, and counts only the first flight. What leaves is taken to be neutral, and the electrons stay in their lowest state that was found. Their total spin is free to change, which a real flight may be too quick for, and would then cost more. There are no vibrations, which would spread the threshold, and no spin–orbit coupling, which would lower it for a heavy open-shell atom. It isn't the ion energy at which sputtering begins, since an ion passes on only part of its energy, and that has to be turned outwards.", "check_against_measurements": "Three thresholds in r²SCAN were checked against electron-beam damage. A threshold's largest part is the energy to free an atom, which was checked by 24 elements' cohesive energies, without zero-point or spin–orbit terms. In r²SCAN those are a mean of 0.36 eV (6%) off, and the differences between elements 0.51 eV (25%), of which 94% have the right sign. The three thresholds meet the marks that were set beforehand, and those differences miss theirs, of 20%. Neither check has a surface of this sort, so it's unchecked.", "slab": "Ga₄₈F₃₂O₅₆, over 137 Å². The slab was cut from the bulk crystal, with 6 planes, of which the lowest 2 are held. Some of the top layer's O were each exchanged for two F, at places that were sought with the learned potential PET-MAD and ranked in r²SCAN+rVV10. Its back has the same ending, which is held too. All that, and any count in its name, describes the surface as it was first made. A further search with nothing added, on learned potentials and then in DFT, found a rearranged form, which is the start here. Its energy against the first, in eV a cell, is -0.71 in r²SCAN+rVV10, -0.22 in RPBE and -0.39 in rev-vdW-DF2. Back bonds broken: 4 Ga–O and 4 Ga–F. New ones: 7 Ga–O and 4 Ga–F. A real surface needn't have this form. Its lattice is r²SCAN+rVV10's, from our DFT code. Its free atoms were relaxed in r²SCAN in VASP, to a largest force of 0.04 eV/Å.", "threshold_in_r²SCAN": {"eV": 5.59, "between_eV": [5.432, 5.731], "found": "where the spare energy vanishes, by interpolation", "the_F_leaves_just_above_it_as": "F", "ratio_to_the_frozen_removal_energy": 1.08}, "the_kicked_atoms": {"about": "In r²SCAN, before the kick. Bonds are judged by distance, up to 1.25 times the covalent radii's sum, but none is counted between a compound's cations, and only one for an H on a non-metal. Bader's charges scatter by about 0.1 e between like atoms.", "kicked_mass_Da": 19.0, "depth_of_the_F_under_the_highest_atom_Å": 0.0, "bonds_to_the_rest_Å": {"F–Ga": [1.73]}, "Bader_charges_e": {"the_kicked_F": -0.67, "mean_of_the_atoms_that_hold_it": {"Ga": 2.04}}, "the_slab's_gap_on_these_k_points_eV": 3.38}, "frozen_removal_energy": {"about": "The energy to take the kicked atoms far away with every atom frozen, theirs and the slab's, as single points on the r²SCAN structure. The slab and the free atoms are each neutral, and each the lowest that a few starting spins led to. The other methods start from r²SCAN's electronic states, and only rVV10 has long-range dispersion. Nothing relaxes, so it's more than a desorption energy.", "eV": {"r²SCAN": 5.16, "r²SCAN+rVV10": 5.21, "PBEsol": 5.5, "RPBE": 4.95, "HSE06": 5.06}, "the_methods": "agree that it costs energy", "spread_eV": 0.55, "spread_%_of_r²SCAN's": 10.7, "moments_in_r²SCAN_μB": {"free F": 1, "the slab that is left": 1.0}}, "trials_in_r²SCAN": [{"kick_eV": 5.432, "outcome": "F comes clear, but would fall back", "after_fs": 114, "steps_calculated": 45, "highest_rise_Å": 2.59, "kinetic_energy_along_the_normal_eV": 0.03, "binding_that_remains_eV": 0.14, "spare_eV": -0.2, "gained_by_changes_of_spin_state_eV": 0.03, "drift_of_the_total_energy_%_of_the_kick": 1.5}, {"kick_eV": 5.731, "outcome": "F leaves", "after_fs": 76, "steps_calculated": 33, "highest_rise_Å": 2.64, "kinetic_energy_along_the_normal_eV": 0.37, "binding_that_remains_eV": 0.1, "spare_eV": 0.18, "gained_by_changes_of_spin_state_eV": 0.03, "drift_of_the_total_energy_%_of_the_kick": 1.6}, {"kick_eV": 7.527, "outcome": "F leaves", "after_fs": 45, "steps_calculated": 30, "highest_rise_Å": 2.67, "kinetic_energy_along_the_normal_eV": 2.31, "binding_that_remains_eV": 0.13, "spare_eV": 2.11, "gained_by_changes_of_spin_state_eV": 0.01, "drift_of_the_total_energy_%_of_the_kick": 0.9}], "the_slowest_flight_that_left": {"about": "In r²SCAN, after the kick of 5.731 eV. The rise, the kinetic energy and the pull are along the normal, for the centre of mass of the kicked atoms with any ligands that hung on them, less any that have broken away. Their moment is that within the PAW spheres, which hold only part of it.", "columns": ["fs", "rise_Å", "kinetic_energy_eV", "the_cell's_potential_energy_eV", "pull_back_eV_per_Å", "moment_μB"], "rows": [[7.49, 0.53, 3.97, 1.75, 4.27, 0.0], [17.21, 1.06, 2.03, 3.55, 3.07, 0.0], [31.0, 1.58, 1.02, 4.51, 1.29, 0.55], [48.72, 2.07, 0.57, 5.01, 0.54, 0.67], [69.72, 2.52, 0.39, 5.26, 0.25, 0.76]], "hardest_pull_eV_per_Å": 4.33, "at_a_rise_of_Å": 0.44, "as_F_comes_clear": {"angle_from_the_normal_deg": 10, "kinetic_energy_of_its_sideways_motion_eV": 0.01, "kinetic_energy_of_the_slab_eV": 0.14, "largest_move_of_an_atom_of_the_slab_Å": 0.33}}, "least_energy_of_a_particle_that_could_give_the_kick": {"about": "By the kinematics of one elastic head-on collision, from the r²SCAN threshold. They hold only for one direct hit from behind the atom, as by an electron that has crossed a thin foil, and aren't thresholds for a plasma's ions.", "an_ion_eV": {"He": 9.72, "Ne": 5.59, "Ar": 6.39, "Kr": 9.27, "Xe": 12.6}, "an_electron_keV": 46.3}, "tests_of_the_method": {"The frozen removal energy in r²SCAN on a shifted 2×2 mesh": {"eV": 5.18, "difference_eV": 0.02, "difference_%": 0.4}}, "structure": {"about": "In Å, with atoms counted from 0.", "cell": [[11.595, 0.0, 0.0], [-2.913, 11.854, 0.0], [0.0, 0.0, 24.6]], "symbols": ["F", "F", "F", "F", "F", "F", "F", "F", "Ga", "Ga", "Ga", "Ga", "F", "F", "F", "F", "Ga", "Ga", "Ga", "Ga", "O", "O", "O", "O", "F", "F", "F", "F", "O", "O", "O", "O", "O", "O", "O", "O", "Ga", "Ga", "Ga", "Ga", "Ga", "Ga", "Ga", "Ga", "O", "O", "O", "O", "O", "O", "Ga", "Ga", "O", "O", "O", "O", "Ga", "Ga", "Ga", "Ga", "O", "O", "O", "Ga", "Ga", "O", "O", "O", "O", "Ga", "Ga", "Ga", "Ga", "O", "O", "O", "O", "Ga", "Ga", "F", "F", "Ga", "Ga", "O", "O", "Ga", "Ga", "O", "O", "O", "O", "Ga", "Ga", "Ga", "Ga", "O", "O", "O", "Ga", "Ga", "O", "O", "O", "O", "Ga", "Ga", "Ga", "Ga", "O", "O", "O", "O", "O", "Ga", "Ga", "Ga", "Ga", "O", "O", "O", "O", "F", "F", "O", "F", "F", "F", "F", "F", "F", "F", "F", "F", "F", "F", "F"], "positions": [[8.244, 10.016, 2.0], [0.421, 1.846, 2.002], [6.208, 1.847, 2.006], [2.45, 10.017, 2.001], [1.438, 5.93, 2.186], [7.235, 5.93, 2.186], [10.134, 5.93, 2.371], [4.337, 5.929, 2.371], [0.072, 5.023, 3.224], [8.6, 6.838, 3.224], [2.802, 6.839, 3.224], [5.868, 5.022, 3.224], [7.126, 11.844, 3.573], [1.545, 0.019, 3.572], [7.342, 0.02, 3.572], [1.327, 11.842, 3.574], [7.489, 9.884, 3.566], [1.18, 1.976, 3.566], [6.975, 1.976, 3.567], [1.692, 9.885, 3.566], [7.253, 3.825, 3.608], [1.418, 8.035, 3.608], [7.216, 8.034, 3.609], [1.456, 3.826, 3.609], [10.237, 3.793, 3.646], [-1.565, 8.067, 3.646], [4.232, 8.066, 3.645], [4.438, 3.794, 3.647], [0.161, 9.838, 4.921], [5.959, 9.839, 4.92], [8.508, 2.022, 4.923], [2.711, 2.022, 4.922], [0.003, 5.939, 4.832], [8.669, 5.922, 4.832], [5.8, 5.938, 4.832], [2.871, 5.923, 4.832], [-0.009, 7.841, 4.893], [8.68, 4.019, 4.893], [5.79, 7.84, 4.894], [2.882, 4.02, 4.894], [-1.396, 10.79, 5.053], [10.066, 1.071, 5.054], [4.402, 10.79, 5.053], [4.268, 1.071, 5.055], [8.567, 10.038, 5.085], [0.104, 1.822, 5.086], [5.9, 1.823, 5.087], [2.77, 10.037, 5.085], [-1.284, 7.899, 6.393], [9.956, 3.969, 6.386], [-0.033, 4.853, 6.335], [8.695, 7.009, 6.336], [-1.368, 11.777, 6.615], [10.062, 0.063, 6.605], [1.333, 8.006, 6.491], [7.336, 3.865, 6.479], [1.35, 1.843, 6.538], [7.344, 9.995, 6.574], [5.687, 7.768, 8.023], [3.004, 4.084, 7.931], [8.573, 2.083, 7.972], [0.124, 9.753, 8.054], [2.832, 5.993, 7.915], [4.342, 1.079, 8.17], [4.342, 10.813, 8.142], [5.929, 1.969, 8.044], [2.756, 9.907, 7.999], [4.354, 7.909, 9.489], [4.259, 4.006, 9.422], [5.846, 4.939, 9.543], [2.859, 6.887, 9.513], [7.187, 2.024, 9.479], [1.603, 9.828, 9.49], [7.232, 0.067, 9.639], [1.39, 11.797, 9.676], [7.426, 3.947, 9.538], [1.285, 7.904, 9.636], [4.472, 8.916, 11.103], [3.26, 3.783, 10.985], [5.796, 5.848, 11.043], [2.776, 5.76, 10.947], [5.832, -0.061, 11.112], [5.816, 11.975, 11.094], [-7.053, 7.87, 6.427], [4.151, 3.983, 6.391], [-5.836, 4.876, 6.363], [2.926, 7.012, 6.349], [-7.181, 11.813, 6.584], [4.256, 0.064, 6.606], [-4.46, 8.015, 6.467], [1.539, 3.849, 6.478], [-4.454, 1.87, 6.541], [1.528, 10.009, 6.534], [-0.137, 7.774, 7.918], [-2.806, 4.091, 7.921], [2.779, 2.074, 7.976], [-5.71, 9.792, 8.007], [-2.914, 5.993, 7.897], [-1.458, 1.078, 8.169], [-1.461, 10.76, 8.179], [0.15, 1.941, 8.047], [-3.069, 9.92, 8.092], [-1.33, 7.82, 9.488], [-1.546, 3.966, 9.406], [0.03, 4.842, 9.43], [-2.974, 6.985, 9.457], [1.401, 2.031, 9.472], [-4.392, 9.8, 9.549], [1.473, 0.012, 9.698], [-4.329, 11.831, 9.683], [1.617, 3.942, 9.488], [-4.502, 7.928, 9.399], [-5.717, 10.063, 10.901], [-0.171, 7.842, 10.939], [-2.637, 3.784, 10.937], [0.026, -0.03, 11.078], [0.011, 12.032, 11.074], [0.041, 5.875, 7.904], [2.722, 2.004, 10.826], [5.819, 5.863, 7.938], [5.597, 13.823, 10.833], [-1.428, 11.75, 12.277], [-1.912, 3.994, 12.508], [2.89, 9.937, 10.872], [0.038, 1.881, 10.858], [0.034, 5.896, 10.94], [-0.387, 7.965, 12.648], [4.338, 0.034, 12.296], [3.832, 3.931, 12.62], [4.342, 11.861, 12.336], [5.774, 1.844, 10.85], [7.306, 11.964, 12.309], [0.098, 9.905, 10.839], [-2.965, 9.932, 10.888], [-2.892, 5.844, 10.884], [4.192, 7.907, 12.493]], "held_atoms": [0, 1, 2, 3, 4, 5, 6, 7, 8, 9, 10, 11, 12, 13, 14, 15, 16, 17, 18, 19, 20, 21, 22, 23, 24, 25, 26, 27, 28, 29, 30, 31, 32, 33, 34, 35, 36, 37, 38, 39, 40, 41, 42, 43, 44, 45, 46, 47], "kicked_atoms": [126], "direction_of_the_kick": [0, 0, 1], "moves_of_over_0.2_Å_by_the_end_of_the_trial_at_5.731_eV": {"Ga 113": [-0.03, 0.01, 0.33], "F 126": [0.22, -0.06, 2.64], "F 132": [0.0, -0.03, 0.23]}}, "run_times": ["r²SCAN relaxation in VASP (136 atoms): 2,254 s on 32 vCPUs (AMD EPYC).", "single point in VASP (r²SCAN), 7 runs (135 to 136 atoms): 112 to 854 s each on 32 vCPUs (AMD EPYC, Intel Xeon).", "single points of a free atom or molecule in VASP, in several spin states (r²SCAN) (1 atoms): 45 s on 16 vCPUs (AMD EPYC).", "a leg of a r²SCAN trajectory in VASP, 6 runs (136 atoms): 1,959 to 4,790 s each on 32 vCPUs (AMD EPYC, Intel Xeon).", "single points in VASP (r²SCAN, r²SCAN+rVV10, PBEsol, RPBE), 2 runs (135 to 136 atoms): 411 to 792 s each on 32 vCPUs (AMD EPYC, Intel Xeon).", "single points of a free atom or molecule in VASP, in several spin states (r²SCAN, r²SCAN+rVV10, PBEsol, RPBE) (1 atoms): 59 s on 16 vCPUs (AMD EPYC).", "r²SCAN single point in VASP, with Bader's charges by critic2 (136 atoms): 145 s on 32 vCPUs (AMD EPYC).", "single points in VASP (r²SCAN, HSE06), 2 runs (135 to 136 atoms): 1,221 to 2,964 s each on 32 vCPUs (AMD EPYC, Intel Xeon).", "single points of a free atom or molecule in VASP, in several spin states (r²SCAN, HSE06) (1 atoms): 47 s on 16 vCPUs (AMD EPYC)."]}